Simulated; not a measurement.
{"material": "TiAl on O-terminated diamond(001)", "family": "contacts to diamond", "design": {"semiconductor": "diamond", "face": "(001)", "contact": "TiAl", "termination": "O"}, "name": "TiAl on O-terminated diamond(001)", "semiconductor": "diamond", "semiconductor_face": "(001)", "contact": "TiAl", "contact_structure": "L1₀", "contact_space_group": "P4/mmm", "spin": "none, so any magnetic order is left out", "terminating_element": "O", "segregated_element": null, "method": "Periodic cells of alternating semiconductor and contact, each with two interfaces and its own orientation of the contact, which takes the strain. The learned potential PET-MAD chose each cell's endings and arrangement. Our DFT code then relaxed all but the semiconductor's middle in r²SCAN (PAW, 480 eV). A barrier joins r²SCAN's Fermi level to the bulk's HSE06 band edges through the electrostatic potential in that middle, with spin–orbit coupling in the valence edge. It and the interface energy are means of the cell's two interfaces. The interface energy is against the bulk semiconductor and the strained contact, whose strain energy is the learned potential's, at the chemical potentials given, which are in the middle of any range that is left free, and against the pure element for any added atoms. That with no reservoir has each cell at the potentials that favour it least, of those that the two crystals allow. A relaxation has settled once its forces are under 0.12 eV/Å and the next step promises under 0.03 eV, or once they are under 0.35 eV/Å and two steps have gained under 0.03 eV.", "check_against_measurements": {"summary": "This method failed its comparison with measurements on such contacts. Against published hole barriers of 38 contacts on bare or terminated diamond, it was 0.62 eV off (root mean square), and 0.31 eV too high on average. The difference between two contacts or terminations was 0.66 eV off, which ties with the 0.67 eV of predicting none. Compounds and interface energies are unchecked. That comparison came before terminated faces were made to keep their order, and a rerun of most of those cases was no better. The calculated gap is 5.30 eV, against a measured 5.47 (as quoted by Baumann and Nemanich, Journal of Applied Physics 83, 2072, 1998). So these values are this method's, and aren't known to be a real contact's.", "properties": {}}, "notes": ["with one cell, the barrier is that of the arrangement found, and another search could give a different one", "the interface energy includes the added atoms' binding, against their own gas or crystal, so it can be negative", "every interface is clean and at 0 K; the search lets the outer 3 to 4 Å of each crystal mix, which for a reactive metal can take up most or all of the contact, as that may be only 11 Å thick", "the search is short and can miss the lowest arrangement, and the barriers have no image lowering or band bending", "the k-mesh is shifted to leave out the zone's centre, so states at a band's very edge aren't sampled; a negative barrier means that the Fermi level lies in the band, and its size is rough", "VASP supplied the band edges' small steps from the k-mesh to the true extrema, and the spin–orbit shift", "each face has one terminating atom for each of its outer atoms, and the search favoured arrangements that keep that layer on it under the contact"], "electron_barrier_eV": 3.29, "hole_barrier_eV": 2.01, "hse06_band_gap_eV": 5.3, "interface_energy_J_per_m2": -4.81, "interface_energy_with_no_reservoir_J_per_m2": -4.35, "values_are": "means over the cells", "cells_without_a_result": 0, "barrier_standard_error_eV": 0.52, "barrier_standard_error_is": "from the 0.52 eV by which such a contact's cells usually scatter", "chemical_potentials_against_the_elements_eV": {"C": 0.0, "Ti": -0.45, "Al": -0.45}, "cells": [{"contact_face": "(001)", "contact_strains_percent": [0.1, 0.1], "area_angstrom2": 31.7, "formula": "C95Al12O10Ti16", "electron_barrier_eV": 3.29, "hole_barrier_eV": 2.01, "interface_energy_J_per_m2": -4.81, "k_mesh": [6, 6, 1], "largest_force_eV_per_angstrom": 0.315, "relaxation_settled": true, "thickest_mixed_layer_angstrom": 0.0, "contact_atoms": 28, "contact_atoms_over_3.6_angstrom_from_the_semiconductors": 20, "structure_from_the_learned_potential": {"lattice_angstrom": [[2.518, 5.035, 0.0], [-5.035, 2.518, 0.0], [2.193, 0.37, 33.582]], "species": ["Al", "Al", "Al", "Al", "Ti", "Ti", "Ti", "Ti", "O", "O", "O", "O", "O", "C", "C", "C", "C", "C", "C", "C", "C", "C", "C", "C", "C", "C", "C", "C", "C", "C", "C", "C", "C", "C", "C", "C", "C", "C", "C", "C", "C", "C", "C", "C", "C", "C", "C", "C", "C", "C", "C", "C", "C", "C", "C", "C", "C", "C", "C", "C", "C", "C", "C", "C", "C", "C", "C", "C", "C", "C", "C", "C", "C", "C", "C", "C", "C", "C", "C", "C", "C", "C", "C", "C", "C", "C", "C", "C", "C", "C", "C", "C", "C", "C", "C", "C", "C", "C", "C", "C", "C", "C", "C", "C", "C", "C", "C", "C", "O", "O", "O", "O", "O", "Ti", "Ti", "Ti", "Ti", "Al", "Al", "Al", "Al", "Ti", "Ti", "Ti", "Ti", "Al", "Al", "Al", "Al", "Ti", "Ti", "Ti", "Ti"], "cartesian_positions_angstrom": [[-1.679, 5.332, -12.798], [0.796, 4.079, -12.726], [-0.528, 1.509, -12.626], [-3.12, 2.815, -12.576], [-1.115, 3.512, -10.885], [0.132, 6.071, -10.467], [-2.628, 6.07, -10.432], [0.422, 1.102, -9.87], [-1.222, 4.794, -9.39], [1.39, 4.985, -9.252], [-1.188, 2.364, -9.235], [-3.747, 1.976, -9.237], [-3.721, 5.118, -9.187], [-3.816, 2.653, -8.015], [-1.264, 4.553, -7.991], [-1.265, 2.924, -7.931], [1.284, 4.586, -7.896], [1.273, 2.965, -7.87], [-2.549, 2.586, -7.164], [-0.002, 4.957, -7.153], [-2.503, 7.501, -7.119], [-2.502, 5.038, -7.109], [-0.017, 2.598, -7.097], [0.003, 6.294, -6.308], [-0.023, 1.269, -6.271], [-2.571, 3.79, -6.205], [-2.445, 6.284, -6.192], [-0.011, 3.781, -6.149], [-1.267, 1.265, -5.379], [-1.23, 6.299, -5.337], [-3.802, 3.777, -5.338], [1.276, 3.778, -5.315], [-1.28, 3.786, -5.31], [1.266, 5.045, -4.456], [-3.775, 2.522, -4.444], [-1.268, 2.516, -4.453], [-3.78, 5.038, -4.444], [-1.254, 5.042, -4.438], [0.0, 5.036, -3.561], [-2.518, 2.518, -3.561], [-2.518, 5.036, -3.561], [0.0, 0.0, -3.561], [0.0, 2.518, -3.561], [0.0, 6.294, -2.67], [-2.518, 3.777, -2.67], [-2.518, 6.294, -2.67], [0.0, 1.259, -2.67], [0.0, 3.777, -2.67], [1.259, 3.777, -1.78], [-1.259, 1.259, -1.78], [-1.259, 3.777, -1.78], [-1.259, 6.294, -1.78], [-3.777, 3.777, -1.78], [1.259, 5.036, -0.89], [-1.259, 2.518, -0.89], [-1.259, 5.036, -0.89], [-3.777, 2.518, -0.89], [1.259, 2.518, -0.89], [-2.518, 5.036, 0.0], [0.0, 0.0, 0.0], [0.0, 2.518, 0.0], [0.0, 5.036, 0.0], [-2.518, 2.518, 0.0], [-2.518, 6.294, 0.89], [0.0, 1.259, 0.89], [0.0, 3.777, 0.89], [-2.518, 1.259, 0.89], [-2.518, 3.777, 0.89], [-1.259, 3.777, 1.78], [-1.259, 6.294, 1.78], [-3.777, 3.777, 1.78], [1.259, 3.777, 1.78], [-1.259, 1.259, 1.78], [-1.259, 5.036, 2.67], [-3.777, 2.518, 2.67], [1.259, 2.518, 2.67], [1.259, 5.036, 2.67], [-1.259, 2.518, 2.67], [0.0, 2.518, 3.561], [0.0, 5.036, 3.561], [-2.518, 2.518, 3.561], [-2.518, 5.036, 3.561], [0.0, 0.0, 3.561], [0.011, 6.291, 4.442], [-2.516, 3.781, 4.442], [0.012, 3.769, 4.454], [-0.001, 1.255, 4.455], [-2.513, 6.306, 4.452], [-1.245, 6.309, 5.316], [-1.259, 3.757, 5.317], [-3.772, 3.789, 5.342], [-1.259, 1.227, 5.353], [1.269, 3.776, 5.375], [-1.251, 5.033, 6.154], [-1.268, 2.454, 6.205], [-3.758, 2.559, 6.217], [-3.756, 5.053, 6.273], [1.261, 5.02, 6.302], [-2.433, 5.032, 7.107], [-0.04, 2.517, 7.122], [-0.082, 5.033, 7.146], [-2.512, 2.499, 7.139], [-4.966, 2.541, 7.157], [-2.108, 6.286, 7.917], [-0.454, 3.774, 7.927], [-2.076, 3.741, 7.927], [0.147, 1.303, 7.982], [-0.479, 6.283, 7.992], [-0.545, 1.252, 9.152], [-2.653, 6.154, 9.213], [-2.456, 3.714, 9.292], [-0.068, 3.794, 9.298], [-0.244, 6.196, 9.393], [0.967, 2.188, 9.835], [1.29, 4.948, 10.316], [-1.429, 5.0, 10.593], [-2.686, 2.478, 10.88], [-0.74, 3.156, 12.644], [-3.334, 4.454, 12.643], [-2.138, 6.95, 12.683], [0.396, 5.662, 12.768], [1.064, 3.789, 14.738], [-1.464, 5.05, 14.761], [-0.186, 1.29, 14.751], [-2.717, 2.542, 14.682], [0.43, 5.684, 16.791], [-2.083, 6.942, 16.792], [-0.828, 3.168, 16.79], [-3.341, 4.425, 16.788], [1.063, 3.786, 18.894], [-1.465, 5.04, 18.831], [-0.183, 1.287, 18.799], [-2.709, 2.55, 18.849]]}, "structure_relaxed_in_r2scan": {"lattice_angstrom": [[2.518, 5.035, 0.0], [-5.035, 2.518, 0.0], [2.182, 0.431, 33.418]], "species": ["Al", "Al", "Al", "Al", "Ti", "Ti", "Ti", "Ti", "O", "O", "O", "O", "O", "C", "C", "C", "C", "C", "C", "C", "C", "C", "C", "C", "C", "C", "C", "C", "C", "C", "C", "C", "C", "C", "C", "C", "C", "C", "C", "C", "C", "C", "C", "C", "C", "C", "C", "C", "C", "C", "C", "C", "C", "C", "C", "C", "C", "C", "C", "C", "C", "C", "C", "C", "C", "C", "C", "C", "C", "C", "C", "C", "C", "C", "C", "C", "C", "C", "C", "C", "C", "C", "C", "C", "C", "C", "C", "C", "C", "C", "C", "C", "C", "C", "C", "C", "C", "C", "C", "C", "C", "C", "C", "C", "C", "C", "C", "C", "O", "O", "O", "O", "O", "Ti", "Ti", "Ti", "Ti", "Al", "Al", "Al", "Al", "Ti", "Ti", "Ti", "Ti", "Al", "Al", "Al", "Al", "Ti", "Ti", "Ti", "Ti"], "cartesian_positions_angstrom": [[-1.669, 5.306, -12.811], [0.775, 4.059, -12.722], [-0.514, 1.486, -12.602], [-3.092, 2.811, -12.584], [-1.128, 3.526, -10.872], [0.125, 6.06, -10.502], [-2.665, 6.098, -10.527], [0.415, 1.134, -9.892], [-1.207, 4.803, -9.374], [1.375, 4.991, -9.271], [-1.174, 2.385, -9.225], [-3.755, 2.023, -9.288], [-3.677, 5.123, -9.214], [-3.826, 2.662, -8.032], [-1.252, 4.558, -7.996], [-1.26, 2.926, -7.93], [1.281, 4.586, -7.919], [1.282, 2.954, -7.898], [-2.551, 2.578, -7.18], [0.002, 4.957, -7.152], [-2.506, 7.498, -7.139], [-2.502, 5.029, -7.123], [-0.004, 2.59, -7.109], [0.005, 6.292, -6.307], [-0.016, 1.264, -6.281], [-2.57, 3.784, -6.216], [-2.457, 6.275, -6.207], [0.004, 3.778, -6.159], [-1.259, 1.258, -5.382], [-1.236, 6.288, -5.348], [-3.801, 3.779, -5.344], [1.275, 3.77, -5.312], [-1.273, 3.784, -5.325], [1.266, 5.039, -4.455], [-3.773, 2.515, -4.456], [-1.27, 2.516, -4.46], [-3.78, 5.031, -4.441], [-1.256, 5.036, -4.443], [0.0, 5.036, -3.561], [-2.518, 2.518, -3.561], [-2.518, 5.036, -3.561], [0.0, 0.0, -3.561], [0.0, 2.518, -3.561], [0.0, 6.294, -2.67], [-2.518, 3.777, -2.67], [-2.518, 6.294, -2.67], [0.0, 1.259, -2.67], [0.0, 3.777, -2.67], [1.259, 3.777, -1.78], [-1.259, 1.259, -1.78], [-1.259, 3.777, -1.78], [-1.259, 6.294, -1.78], [-3.777, 3.777, -1.78], [1.259, 5.036, -0.89], [-1.259, 2.518, -0.89], [-1.259, 5.036, -0.89], [-3.777, 2.518, -0.89], [1.259, 2.518, -0.89], [-2.518, 5.036, 0.0], [0.0, 0.0, 0.0], [0.0, 2.518, 0.0], [0.0, 5.036, 0.0], [-2.518, 2.518, 0.0], [-2.518, 6.294, 0.89], [0.0, 1.259, 0.89], [0.0, 3.777, 0.89], [-2.518, 1.259, 0.89], [-2.518, 3.777, 0.89], [-1.259, 3.777, 1.78], [-1.259, 6.294, 1.78], [-3.777, 3.777, 1.78], [1.259, 3.777, 1.78], [-1.259, 1.259, 1.78], [-1.259, 5.036, 2.67], [-3.777, 2.518, 2.67], [1.259, 2.518, 2.67], [1.259, 5.036, 2.67], [-1.259, 2.518, 2.67], [0.0, 2.518, 3.561], [0.0, 5.036, 3.561], [-2.518, 2.518, 3.561], [-2.518, 5.036, 3.561], [0.0, 0.0, 3.561], [0.003, 6.291, 4.442], [-2.52, 3.781, 4.442], [0.002, 3.768, 4.456], [-0.005, 1.256, 4.458], [-2.522, 6.304, 4.453], [-1.252, 6.308, 5.314], [-1.267, 3.761, 5.318], [-3.774, 3.798, 5.34], [-1.267, 1.236, 5.354], [1.26, 3.779, 5.376], [-1.258, 5.033, 6.156], [-1.271, 2.464, 6.217], [-3.762, 2.562, 6.209], [-3.771, 5.054, 6.277], [1.255, 5.026, 6.303], [-2.445, 5.034, 7.108], [-0.046, 2.516, 7.148], [-0.086, 5.037, 7.149], [-2.523, 2.508, 7.144], [-4.967, 2.549, 7.152], [-2.124, 6.292, 7.919], [-0.447, 3.781, 7.954], [-2.092, 3.753, 7.936], [0.157, 1.295, 7.99], [-0.489, 6.289, 7.992], [-0.528, 1.212, 9.168], [-2.643, 6.154, 9.209], [-2.463, 3.734, 9.288], [-0.057, 3.806, 9.31], [-0.266, 6.212, 9.371], [0.95, 2.179, 9.873], [1.365, 4.93, 10.428], [-1.456, 5.041, 10.622], [-2.637, 2.472, 10.852], [-0.755, 3.199, 12.63], [-3.337, 4.491, 12.602], [-2.087, 6.981, 12.672], [0.394, 5.723, 12.772], [1.067, 3.838, 14.658], [-1.462, 5.098, 14.706], [-0.181, 1.338, 14.717], [-2.718, 2.595, 14.599], [0.434, 5.732, 16.707], [-2.083, 6.989, 16.703], [-0.823, 3.21, 16.702], [-3.341, 4.47, 16.701], [1.062, 3.823, 18.805], [-1.462, 5.089, 18.687], [-0.183, 1.327, 18.688], [-2.707, 2.597, 18.767]]}}], "notes_on_the_results": {"notes": ["the search could add or remove atoms at the chemical potentials given, as if from a reservoir, and the interface energy includes what that gained; had the two crystals been their only source, with pure elements left over, the same cells would give −4.35 J/m², or less if those elements reacted in turn"]}, "run_times": ["structure search with the learned potential PET-MAD, 2 runs (128 to 133 atoms): 751 to 860 s each on 16 vCPUs (Intel Xeon).", "r²SCAN relaxation in our DFT code (133 atoms): 130 s on 16 vCPUs (AMD EPYC).", "r²SCAN single point in our DFT code (133 atoms): 328 s on 16 vCPUs (AMD EPYC)."]}